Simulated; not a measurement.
{"formula": "ZnCr2O7", "space_group": "P2_1", "property": "elastic stiffness", "method": {"name": "r²SCAN, from the stresses under strains of about 1% with the atoms relaxed, at 0 K", "program": "dft", "known_error": "In our tests of r²SCAN on semiconductors and insulators without moments, the bulk modulus was typically 6% from the measured one (167 crystals), and the shear modulus 4%, mostly too high (57)."}, "notes": ["The constants are the independent ones, in Voigt's notation, with x along a and y in the plane of a and b.", "The remaining notes are on the crystal's structure and ground state.", "In a chromate or an alkali metal's vanadate, the gap in r²SCAN can be too wide, as four were by 15 to 23% in our tests."], "caution": "The crystal's structure or ground state is in some doubt; see the notes after the results.", "structure": {"cell": {"a": 6.043, "b": 7.591, "c": 7.346, "beta": 105.21}, "sites": [["Zn", "2a", 0.0125, 0, 0.1474], ["Cr", "2a", 0.0626, 0.4413, 0.3099], ["Cr", "2a", 0.4406, 0.4923, 0.7054], ["O", "2a", 0.031, 0.5571, 0.1162], ["O", "2a", 0.2549, 0.3974, 0.8019], ["O", "2a", 0.1211, 0.9985, 0.585], ["O", "2a", 0.0354, 0.2328, 0.2599], ["O", "2a", 0.3354, 0.4805, 0.46], ["O", "2a", 0.4687, 0.6909, 0.7633], ["O", "2a", 0.3096, 0.893, 0.2301]], "relaxed_in": "r²SCAN", "starting_structure": "a calculated one from the Materials Project"}, "values": {"bulk_modulus_GPa": null, "shear_modulus_GPa": null, "young_modulus_GPa": null, "poisson_ratio": null, "elastically_stable": false, "elastic_constants_GPa": {"C11": 54.9, "C12": 6.2, "C13": 20.6, "C22": 8.3, "C23": 3.7, "C33": 27.2, "C44": -4.4, "C55": 6.9, "C66": 3.6, "C15": -0.8, "C25": -2.0, "C35": 4.9, "C46": 0.2}, "density_g_per_cm3": 2.87}, "ground_state": {"method": "r²SCAN", "program": "dft", "energy_above_hull_meV_per_atom": 52, "magnetic_order": "none"}, "notes_on_the_results": {"notes": ["The crystal is mechanically unstable, and has no moduli: the strain ε₄ lowers its energy.", "The remaining notes are on the crystal's structure and ground state.", "The crystal's relaxation moved far from the starting structure."]}, "run_times": {"this_property": ["r²SCAN relaxation in a fixed cell for the elastic constants, 9 runs (20 atoms, 60 k-points): from 29 s (5 steps) to 62 s (7 steps) on 16 vCPUs, summing to 6.1 min."]}}